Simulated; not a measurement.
{"formula": "Zr5C4N", "space_group": "R-3m", "property": "electron–phonon coupling and superconductivity", "method": {"name": "Harmonic phonons and their coupling to the electrons by linear response in r²SCAN, without spin–orbit coupling, and then the isotropic Eliashberg equations, with an assumed μ* of 0.13, the conventional value (arXiv:cond-mat/9604124), which we take at the phonons' root mean square energy", "program": "dft", "known_error": "In our tests on 39 superconductors it gave 0.3 to 5.5 times the measured transition temperature, and typically 1.3 times, on 20 its λ was typically 1.5 times the value inferred from experiment, and a few metals that hardly superconduct, or don't, got transitions of up to 12 K."}, "notes": ["The mesh of phonons stands for a supercell 13 Å wide. The electrons' smearing of 0.4 eV, with which the phonons were calculated, can hide a weak charge-density wave. For the sums over the Fermi surface, the phonons and their coupling were interpolated onto a much denser mesh.", "A transition temperature of zero means that none was found down to 0.1 K.", "Our own script gets the gap at 0 K, which is Δ and not 2Δ, from the isotropic transition by Mitrović's fit, the coherence length from that gap, and the penetration depth from λ and the plasma energy, as means over directions for a crystal without defects."], "caution": "Some of these results are doubtful; see the notes after them.", "values": {"electron_phonon_coupling_lambda": 0.37, "lambda_by_the_element_that_moves": {"Zr": 0.16, "C": 0.17, "N": 0.04}, "three_lowest_branches_share_of_lambda_percent": 8, "most_strongly_coupled_share_of_the_zone_that_gives_half_of_lambda_percent": 34, "superconducting_temperature_K": 0.37, "superconducting_temperature_at_other_mu_star_K": {"0.10": 1.1, "0.16": 0}, "superconducting_temperature_anisotropic_K": 0.39, "superconducting_temperature_by_mcmillans_formula_K": 0.45, "superconducting_temperature_by_allen_and_dynes_formula_K": 0.46, "superconducting_gap_meV": 0.056, "london_penetration_depth_nm": 59, "coherence_length_nm": 1800, "sommerfeld_coefficient_with_phonon_enhancement_mJ_per_K2_per_mol_of_formula_units": 5.6, "states_of_both_spins_at_fermi_level_per_eV_per_atom": 0.17, "plasma_energy_eV": 3.9, "root_mean_square_fermi_speed_1e6_m_per_s": 0.66, "coupling_weighted_logarithmic_mean_phonon_energy_meV": 41, "coupling_weighted_root_mean_square_phonon_energy_meV": 51, "lambda_times_mean_square_phonon_energy_meV2": 950, "phonon_energy_below_which_half_of_lambda_lies_meV": 54, "highest_phonon_energy_meV": 84}, "structure": {"cell": {"a": 3.319, "c": 40.554}, "sites": [["Zr", "3a", 0, 0, 0], ["Zr", "6c", 0, 0, 0.2007], ["Zr", "6c", 0, 0, 0.3996], ["C", "6c", 0, 0, 0.1017], ["C", "6c", 0, 0, 0.2995], ["N", "3b", 0, 0, 0.5]], "relaxed_in": "r²SCAN", "starting_structure": "a calculated one, made by putting other elements into a structure from the Materials Project or the Crystallography Open Database and relaxing it with the learned potential PET-OMat"}, "ground_state": {"method": "r²SCAN", "program": "dft", "energy_above_hull_meV_per_atom": 10, "magnetic_order": "none"}, "notes_on_the_results": {"notes": ["The density of states is averaged over much less than 0.1 eV, and a mean over that range differs from it.", "The anisotropic transition temperature is from equations that let the gap vary over the Fermi surface, and follow the density of states away from the Fermi level. At a quarter of that temperature, the middle 90% of the states at the Fermi level have gaps of 0.054 to 0.064 meV, a spread of 17% of their mean. With a transition under 1 K, that spread is unsure, and isn't among the values.", "With an eighth of the points on the mesh for the Fermi surface, λ comes out 1% lower, and the transition within 0.1 K. The density of states on the mesh for the Fermi surface is 4% above the converged one, so λ is probably about as much too high. The figure that is given for the states at the Fermi level is the converged one, and not the mesh's. The phonons' own mesh wasn't refined. At q = (0, 0, 1.5) and q = (0.5, 0, 0.5) in the reciprocal axes of the cell that is given, where a distortion would double the primitive cell, the phonons are merely interpolated, so an instability there could be missed.", "The remaining notes are on the crystal's structure and ground state.", "Another structure of this formula, one from Alexandria in space group Immm, lies 10 meV per atom below the crystal."]}, "run_times": {"this_property": ["r²SCAN single point, 2 runs (10 atoms): 5 s (100 k-points) and 9 s (675 k-points) on 4 vCPUs (AMD EPYC).", "r²SCAN relaxation (10 atoms, 361 k-points, 4 steps): 4 s on 16 vCPUs (AMD EPYC).", "r²SCAN DFPT electron–phonon coupling with its ground state, Boltzmann resistivity and Eliashberg equations (10 atoms, 432 k-points, 16-point q-mesh, 3,456-point fine k- and q-mesh): 33 min on 60 vCPUs (AMD EPYC).", "Together these used 33 vCPU-hours."]}}